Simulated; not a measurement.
{"material": "amorphous Al₇₃La₂₇ oxynitride with 17% N", "nominal_atomic_percent": {"Al": 30.64, "La": 11.33, "N": 9.86, "O": 48.16}, "how_its_cells_were_made": "The learned potential PET-MAD-S 1.6 cooled 6 melts of about 100 atoms (starting temperature 3500 to 3900 K) at 77 to 87 K/ps, with its pressure corrected to DFT's, to 45% of their starting temperature, and then to 300 K in a few ps. VASP, in r²SCAN+rVV10 without spin, then relaxed each glass's atoms and volume at 0 K. Springs kept the hot anions from pairing. So fast a quench leaves more disorder than a real glass has, and the composition may really crystallise or unmix.", "cell": "Number 2 of 6. One cell's values scatter about the glass's.", "atoms_in_the_cell": {"Al": 30, "La": 12, "N": 10, "O": 48}, "structure": {"method": "A learned potential's quench, last relaxed in r²SCAN+rVV10 by our DFT code.", "cubic_cell_side_angstrom": 10.952, "positions_angstrom": {"Al": [[2.71, 8.73, 7.62], [2.23, 6.28, 5.81], [4.86, 5.94, 4.72], [9.42, 2.71, 8.77], [10.49, 8.51, 7.16], [8.39, 8.52, 9.0], [7.19, 9.53, 0.54], [6.52, 0.52, 3.84], [2.37, 0.96, 6.62], [9.38, 3.01, 5.81], [8.34, 1.31, 0.47], [4.59, 3.96, 10.68], [4.35, 6.82, 9.9], [10.77, 4.83, 10.57], [9.62, 1.1, 3.49], [9.45, 4.01, 2.19], [10.1, 6.57, 5.44], [10.34, 7.46, 0.36], [3.58, 6.36, 2.21], [6.53, 2.3, 9.29], [5.49, 8.34, 2.1], [7.35, 5.13, 4.6], [0.1, 5.18, 7.55], [2.23, 3.4, 1.43], [6.05, 7.47, 7.27], [6.29, 3.59, 2.56], [10.47, 10.4, 1.32], [10.73, 2.06, 0.55], [1.56, 0.31, 3.26], [0.54, 6.36, 2.85]], "La": [[8.73, 8.82, 3.51], [1.57, 3.44, 4.5], [0.52, 10.85, 9.28], [4.07, 9.54, 4.76], [7.96, 5.41, 7.65], [5.43, 2.83, 6.21], [2.41, 3.44, 8.72], [4.98, 10.3, 9.07], [4.26, 0.79, 1.37], [2.5, 8.84, 0.7], [7.79, 10.82, 6.7], [7.24, 6.13, 0.5]], "N": [[4.68, 7.27, 3.49], [6.12, 6.0, 6.09], [10.75, 10.64, 3.07], [4.48, 7.19, 0.77], [9.37, 2.16, 1.86], [9.64, 1.53, 10.1], [8.22, 0.31, 4.42], [10.58, 4.15, 8.89], [7.29, 8.06, 1.63], [2.97, 10.26, 2.62]], "O": [[5.53, 0.76, 5.28], [5.03, 3.17, 9.15], [5.81, 4.16, 0.97], [3.38, 2.8, 0.24], [10.27, 6.73, 7.29], [10.94, 9.1, 0.22], [1.92, 0.79, 4.96], [0.78, 6.36, 4.71], [9.53, 9.61, 8.15], [5.57, 9.11, 6.95], [10.24, 4.57, 6.09], [5.43, 9.82, 0.71], [10.17, 7.31, 2.14], [3.15, 10.43, 7.19], [3.21, 2.55, 6.58], [7.23, 9.55, 9.73], [8.59, 6.38, 4.65], [6.34, 1.19, 7.94], [1.94, 2.09, 2.61], [7.78, 3.48, 8.94], [0.82, 3.48, 0.34], [9.3, 4.81, 0.6], [2.95, 7.8, 6.17], [5.94, 9.87, 3.29], [1.78, 5.29, 7.22], [9.25, 1.93, 7.17], [1.29, 1.51, 7.91], [7.77, 3.74, 5.68], [3.62, 5.22, 9.93], [0.04, 4.64, 2.83], [8.61, 10.54, 1.06], [10.08, 8.43, 5.47], [0.69, 0.59, 0.62], [3.1, 10.77, 10.3], [8.96, 7.34, 10.15], [7.86, 4.45, 2.88], [3.01, 4.66, 2.31], [5.9, 6.7, 8.98], [1.03, 8.88, 7.93], [7.8, 7.77, 7.54], [6.08, 1.88, 2.77], [6.7, 1.43, 10.8], [10.32, 2.38, 4.5], [3.32, 5.16, 5.07], [1.98, 7.13, 2.29], [5.69, 4.44, 4.02], [0.59, 6.35, 10.75], [3.54, 8.18, 9.07]]}}, "density": {"method": "The volume that VASP's r²SCAN+rVV10 gave after the learned potential's quench.", "known_error": "It was 4% from the measured density (root mean square) in 45 oxide glasses and dense films.", "g_per_cm3": 4.28}, "thermal_conductivity": {"method": "Calculated by the harmonic theory of Allen and Feldman, in r²SCAN+rVV10 without spin, by our plane-wave PAW DFT code. That relaxed the cell's atoms again at its volume, to 0.003 eV/Å, and found its force constants by perturbation theory, at 500 eV and Γ. They were interpolated to 4×4×4 wavevectors, with the long-ranged forces of the Born charges. A mode's diffusivity sums its couplings to the others by the heat flux, and we gave that sum's delta function a Gaussian's standard deviation of 1.3 meV, which is four spacings of the lower half of the modes. The modes have Bose–Einstein statistics, and the structure is frozen at every temperature. Anharmonicity, the long free paths of sound waves, any electrons' heat and a film's interfaces are left out.", "known_error": "It usually reads low, and it failed its check on films. For about 55 bulk oxide glasses at room temperature, it gave a median 0.8 of the measured value, and 0.65 to 1.1 for eight in ten. About a quarter of those were measured as diffusivities, which we multiplied by our own heat capacities. For 19 oxide and nitride films the median was 0.8 too, but that range was 0.5 to 1.6, and it predicted the changes between one laboratory's films no better than assuming none. In–Zn and In–Ga–Zn oxides read 0.45 to 0.75, and no oxide of Hf or Zr could be checked. Other temperatures are nearly unchecked, and the cold values can be much lower still, as Si₃N₄'s was at 100 K.", "at_300_k_w_per_m_k": 0.944, "along_x_y_and_z_at_300_k_w_per_m_k": [0.945, 0.878, 1.01], "by_temperature_w_per_m_k": {"100 K": 0.414, "150 K": 0.615, "200 K": 0.762, "250 K": 0.868, "300 K": 0.944, "400 K": 1.04, "500 K": 1.1, "600 K": 1.13}}, "dielectric_response": {"method": "Perturbation theory in r²SCAN+rVV10 by our DFT code, on a shifted 2×2×2 mesh, with the ions' part from the harmonic modes at Γ. One soft mode can dominate that part in a cell.", "known_error": "These weren't themselves checked against measurements. In 356 oxide cells both constants were a median 2% above those of a method in VASP, whose static constant erred by about 25% against measured oxides. That one was 1.6 to 1.8 times too high for five of nine films with much La or Zr, and only 0.4 to 0.6 of the four highest measured constants, those of Nb₂O₅, SrTa₂O₆, LaLuO₃ and a bismuth borate.", "electronic_dielectric_constant": 3.58, "static_dielectric_constant": 15.7, "mean_born_charges_e": {"Al": 2.62, "La": 3.96, "N": -2.49, "O": -2.11}}, "run_times": ["r²SCAN+rVV10 relaxation, perturbation theory with a field and Allen–Feldman sums in our DFT code (100 atoms): 501 s on 16 vCPUs (AMD EPYC)."]}